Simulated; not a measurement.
{"formula": "MnNiSb", "space_group": "F-43m", "property": "the elastic constants, and the bulk, shear and Young's moduli, in a hybrid", "method": {"name": "small strains in a hybrid, starting from the crystal as relaxed in B3LYP", "program": "dft", "run_in": "B3LYP", "in_general": "The crystal is strained slightly along each independent direction, in the hybrid that relaxed it and its own magnetic order. Each cell's atoms are relaxed on a coarse k-mesh, and r²SCAN's change of stress on a fine one corrects for that, except in a magnetic or correlated insulator, or where a strain nearly closes r²SCAN's gap. The moduli are Hill's means at 0 K. The DFT code relaxes the crystal and each strained cell's atoms, and gives the stresses. Our own scripts combine them and fit the constants."}, "caution": "Some of these results are doubtful; see the notes after them.", "values": {"bulk_modulus_in_GPa": 91, "shear_modulus_in_GPa": 43, "Young's_modulus_in_GPa": 112}, "structure": {"cell": {"a": 6.008}, "sites": [["Mn", "4a", 0, 0, 0], ["Ni", "4c", 0.25, 0.25, 0.25], ["Sb", "4b", 0.5, 0.5, 0.5]], "relaxed_in": "B3LYP", "starting_structure": "a measured one from the Crystallography Open Database"}, "notes_on_the_results": {"notes": ["The DFT code strained the relaxed crystal in B3LYP. Its largest moment is 4.10 μB. Its stresses are corrected for a coarse k-mesh by runs of r²SCAN. r²SCAN has next to no gap there, so that correction is rough. With unscreened exchange a metal's shear constants may be further off. HSE06 is poor for d metals. In a magnetic alloy or element, B3LYP has several states of the d orbitals, and one of lower symmetry may lie below this one. In our tests in HSE06 one did in four of eight such metals, by 0.04 to 0.21 eV per atom.", "Elastic constants in GPa (atoms relaxed under strains of about 2%): C₁₁ = 140, C₁₂ = 65.7, C₄₄ = 48.2.", "A polycrystal, by Hill's mean: bulk modulus 90.5 GPa, shear modulus 43.5 GPa, Young's modulus 112 GPa, Poisson's ratio 0.29.", "With 729 k-points on the coarse mesh in place of 432, the bulk and shear moduli are 91.6 and 44.2 GPa, and single strains' stiffnesses move by up to 3%.", "Held at the hybrid's lattice and not its own, and with its atoms relaxed, r²SCAN gives a bulk modulus of 82.2 GPa and a shear modulus of 48.7 GPa."], "on_the_method": {"caveats": ["The DFT code strained the relaxed crystal in B3LYP. Its largest moment is 4.10 μB. Its stresses are corrected for a coarse k-mesh by runs of r²SCAN.", "With 729 k-points on the coarse mesh in place of 432, the bulk and shear moduli are 91.6 and 44.2 GPa, and single strains' stiffnesses move by up to 3%.", "r²SCAN has next to no gap there, so that correction is rough. With unscreened exchange a metal's shear constants may be further off. HSE06 is poor for d metals. In a magnetic alloy or element, B3LYP has several states of the d orbitals, and one of lower symmetry may lie below this one. In our tests in HSE06 one did in four of eight such metals, by 0.04 to 0.21 eV per atom."]}}, "run_times": {"this_calculation": ["r²SCAN relaxation in a fixed cell for the elastic constants, 3 runs (3 atoms, 17×17×17 k-mesh, spin-polarised): from 18 s (1 step) to 8.1 min (4 steps) on 16 vCPUs, summing to 10 min.", "B3LYP relaxation in a fixed cell for the elastic constants, 3 runs (3 atoms, 432 k-points, spin-polarised): from 90 s (1 step) to 7.4 min (4 steps) on 16 vCPUs, summing to 12 min.", "r²SCAN single point for the elastic constants, 6 runs (3 atoms, spin-polarised): from 13 s (432 k-points) to 67 s (17×17×17 k-mesh) on 4 vCPUs, summing to 2.7 min.", "r²SCAN single point for the elastic constants, 2 runs (3 atoms, 17×17×17 k-mesh, spin-polarised): 40 to 68 s each on 16 vCPUs.", "B3LYP single point for the elastic constants, 2 runs (3 atoms, 9×9×9 k-mesh, spin-polarised): 2.0 to 4.8 min each on 16 vCPUs.", "Together these used 8.4 vCPU-hours."]}}